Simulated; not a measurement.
{"series": "Ions by the loss of H from SiHClX, in the gas", "what_changes": "the ligand X", "about": "These values are gathered from the members' own records, and the series may have further members that aren't given here. A pair of members is compared in the methods that have both. The methods disagree on it if two put it in opposite orders, each by more than any stated margin, and it's otherwise too close to tell if one is within that margin. Signs are counted likewise. A percentage is null where the mean size is within the margin. Agreement between methods doesn't show that they're right.", "quantities": [{"quantity": "the threshold at 0 K of dissociative attachment, with the electron on what is lost, in eV", "methods_and_checks": ["A threshold is the least energy that an electron has to bring for the parts at rest, with no barrier or resonance calculated, and a negative one means that the step gives out energy. Single points in PySCF, in a triple-zeta basis with diffuse functions (quadruple zeta for CCSD(T)), on ωB97X-D3(BJ) structures, with a shared spin–orbit shift and, unless the value is vertical, zero-point energy. A member may never have been made. Each ion has the lowest form that any start reached. Other isomers weren't searched for, and may lie lower. Thresholds of attachment aren't checked against measurements."], "members": [{"member": "e⁻ + SiHMeCl → SiMeCl + H⁻ (X = Me)", "ωB97M-V": 1.52, "PBE0-D3(BJ)": 1.92, "r²SCAN-D4": 1.98, "B2GP-PLYP-D3(BJ)": 1.92, "CCSD(T)": 1.69}, {"member": "e⁻ + SiHFCl → SiFCl + H⁻ (X = F)", "ωB97M-V": 0.94, "PBE0-D3(BJ)": 1.37, "r²SCAN-D4": 1.43, "B2GP-PLYP-D3(BJ)": 1.37, "CCSD(T)": 1.14}, {"member": "e⁻ + SiHClBr → SiClBr + H⁻ (X = Br)", "ωB97M-V": 1.1, "PBE0-D3(BJ)": 1.49, "r²SCAN-D4": 1.53, "B2GP-PLYP-D3(BJ)": 1.49, "CCSD(T)": 1.28}, {"member": "e⁻ + SiHClI → SiClI + H⁻ (X = I)", "ωB97M-V": 1.17, "PBE0-D3(BJ)": 1.53, "r²SCAN-D4": 1.57, "B2GP-PLYP-D3(BJ)": 1.53, "CCSD(T)": 1.33}], "agreement": {"margin": 0.05, "all methods": {"on_each_member's_sign": {"agree": 4, "disagree": 0}, "on_each_pair's_order": {"agree": 5, "disagree": 0, "too_close_to_tell": 1}}, "PBE0-D3(BJ) against ωB97M-V": {"on_each_member's_sign": {"agree": 4, "disagree": 0}, "on_each_pair's_order": {"agree": 5, "disagree": 0, "too_close_to_tell": 1}, "mean_difference": 0.395, "mean_absolute_difference_as_percent_of_the_mean_size": 33.4, "mean_absolute_difference_in_changes_between_members_as_percent_of_their_mean_size": 12.2}, "r²SCAN-D4 against ωB97M-V": {"on_each_member's_sign": {"agree": 4, "disagree": 0}, "on_each_pair's_order": {"agree": 5, "disagree": 0, "too_close_to_tell": 1}, "mean_difference": 0.445, "mean_absolute_difference_as_percent_of_the_mean_size": 37.6, "mean_absolute_difference_in_changes_between_members_as_percent_of_their_mean_size": 16.6}, "B2GP-PLYP-D3(BJ) against ωB97M-V": {"on_each_member's_sign": {"agree": 4, "disagree": 0}, "on_each_pair's_order": {"agree": 5, "disagree": 0, "too_close_to_tell": 1}, "mean_difference": 0.395, "mean_absolute_difference_as_percent_of_the_mean_size": 33.4, "mean_absolute_difference_in_changes_between_members_as_percent_of_their_mean_size": 12.2}, "CCSD(T) against ωB97M-V": {"on_each_member's_sign": {"agree": 4, "disagree": 0}, "on_each_pair's_order": {"agree": 5, "disagree": 0, "too_close_to_tell": 1}, "mean_difference": 0.177, "mean_absolute_difference_as_percent_of_the_mean_size": 15.0, "mean_absolute_difference_in_changes_between_members_as_percent_of_their_mean_size": 7.2}}}, {"quantity": "the threshold at 0 K of dissociative ionisation, in eV", "methods_and_checks": ["A threshold is the least energy that an electron has to bring for the parts at rest, with no barrier or resonance calculated, and a negative one means that the step gives out energy. Single points in PySCF, in a triple-zeta basis with diffuse functions (quadruple zeta for CCSD(T)), on ωB97X-D3(BJ) structures, with a shared spin–orbit shift and, unless the value is vertical, zero-point energy. A member may never have been made. Each ion has the lowest form that any start reached. Other isomers weren't searched for, and may lie lower. The check that follows covers only the members that are marked as within it. On 16 measured thresholds of dissociative ionisation (of halomethanes, three hydrides and three carbonyls), ωB97M-V is off by a mean of 0.25 eV (2.1%), which passes the limit of 3% that was set beforehand, as do its trends."], "members": [{"member": "e⁻ + SiHMeCl → SiMeCl⁺ + H + 2 e⁻ (X = Me)", "ωB97M-V": 10.86, "PBE0-D3(BJ)": 10.91, "r²SCAN-D4": 10.95, "B2GP-PLYP-D3(BJ)": 10.89, "CCSD(T)": 11.04}, {"member": "e⁻ + SiHFCl → SiFCl⁺ + H + 2 e⁻ (X = F)", "ωB97M-V": 11.83, "PBE0-D3(BJ)": 11.91, "r²SCAN-D4": 11.92, "B2GP-PLYP-D3(BJ)": 11.87, "CCSD(T)": 11.98}, {"member": "e⁻ + SiHClBr → SiClBr⁺ + H + 2 e⁻ (X = Br)", "ωB97M-V": 11.31, "PBE0-D3(BJ)": 11.34, "r²SCAN-D4": 11.37, "B2GP-PLYP-D3(BJ)": 11.31, "CCSD(T)": 11.43}, {"member": "e⁻ + SiHClI → SiClI⁺ + H + 2 e⁻ (X = I)", "ωB97M-V": 11.05, "PBE0-D3(BJ)": 11.07, "r²SCAN-D4": 11.09, "B2GP-PLYP-D3(BJ)": 11.02, "CCSD(T)": 11.13}], "agreement": {"margin": 0.05, "all methods": {"on_each_member's_sign": {"agree": 4, "disagree": 0}, "on_each_pair's_order": {"agree": 6, "disagree": 0}}, "PBE0-D3(BJ) against ωB97M-V": {"on_each_member's_sign": {"agree": 4, "disagree": 0}, "on_each_pair's_order": {"agree": 6, "disagree": 0}, "mean_difference": 0.045, "mean_absolute_difference_as_percent_of_the_mean_size": 0.4, "mean_absolute_difference_in_changes_between_members_as_percent_of_their_mean_size": 6.3}, "r²SCAN-D4 against ωB97M-V": {"on_each_member's_sign": {"agree": 4, "disagree": 0}, "on_each_pair's_order": {"agree": 6, "disagree": 0}, "mean_difference": 0.07, "mean_absolute_difference_as_percent_of_the_mean_size": 0.6, "mean_absolute_difference_in_changes_between_members_as_percent_of_their_mean_size": 5.7}, "B2GP-PLYP-D3(BJ) against ωB97M-V": {"on_each_member's_sign": {"agree": 4, "disagree": 0}, "on_each_pair's_order": {"agree": 6, "disagree": 0}, "mean_difference": 0.01, "mean_absolute_difference_as_percent_of_the_mean_size": 0.2, "mean_absolute_difference_in_changes_between_members_as_percent_of_their_mean_size": 7.6}, "CCSD(T) against ωB97M-V": {"on_each_member's_sign": {"agree": 4, "disagree": 0}, "on_each_pair's_order": {"agree": 6, "disagree": 0}, "mean_difference": 0.132, "mean_absolute_difference_as_percent_of_the_mean_size": 1.2, "mean_absolute_difference_in_changes_between_members_as_percent_of_their_mean_size": 10.4}}}, {"quantity": "the threshold at 0 K of dissociative attachment, with the electron on what remains, in eV", "methods_and_checks": ["A threshold is the least energy that an electron has to bring for the parts at rest, with no barrier or resonance calculated, and a negative one means that the step gives out energy. Single points in PySCF, in a triple-zeta basis with diffuse functions (quadruple zeta for CCSD(T)), on ωB97X-D3(BJ) structures, with a shared spin–orbit shift and, unless the value is vertical, zero-point energy. A member may never have been made. Each ion has the lowest form that any start reached. Other isomers weren't searched for, and may lie lower. Thresholds of attachment aren't checked against measurements."], "members": [{"member": "e⁻ + SiHMeCl → SiMeCl⁻ + H (X = Me)", "ωB97M-V": 1.57, "PBE0-D3(BJ)": 1.56, "r²SCAN-D4": 1.64, "B2GP-PLYP-D3(BJ)": 1.62, "CCSD(T)": 1.58}, {"member": "e⁻ + SiHFCl → SiFCl⁻ + H (X = F)", "ωB97M-V": 1.04, "PBE0-D3(BJ)": 1.05, "r²SCAN-D4": 1.17, "B2GP-PLYP-D3(BJ)": 1.13, "CCSD(T)": 1.13}, {"member": "e⁻ + SiHClBr → SiClBr⁻ + H (X = Br)", "ωB97M-V": 0.65, "PBE0-D3(BJ)": 0.64, "r²SCAN-D4": 0.74, "B2GP-PLYP-D3(BJ)": 0.69, "CCSD(T)": 0.68}, {"member": "e⁻ + SiHClI → SiClI⁻ + H (X = I)", "ωB97M-V": 0.5, "PBE0-D3(BJ)": 0.5, "r²SCAN-D4": 0.59, "B2GP-PLYP-D3(BJ)": 0.55, "CCSD(T)": 0.54}], "agreement": {"margin": 0.05, "all methods": {"on_each_member's_sign": {"agree": 4, "disagree": 0}, "on_each_pair's_order": {"agree": 6, "disagree": 0}}, "PBE0-D3(BJ) against ωB97M-V": {"on_each_member's_sign": {"agree": 4, "disagree": 0}, "on_each_pair's_order": {"agree": 6, "disagree": 0}, "mean_difference": -0.0025, "mean_absolute_difference_as_percent_of_the_mean_size": 0.8, "mean_absolute_difference_in_changes_between_members_as_percent_of_their_mean_size": 1.9}, "r²SCAN-D4 against ωB97M-V": {"on_each_member's_sign": {"agree": 4, "disagree": 0}, "on_each_pair's_order": {"agree": 6, "disagree": 0}, "mean_difference": 0.095, "mean_absolute_difference_as_percent_of_the_mean_size": 10.1, "mean_absolute_difference_in_changes_between_members_as_percent_of_their_mean_size": 5.0}, "B2GP-PLYP-D3(BJ) against ωB97M-V": {"on_each_member's_sign": {"agree": 4, "disagree": 0}, "on_each_pair's_order": {"agree": 6, "disagree": 0}, "mean_difference": 0.0575, "mean_absolute_difference_as_percent_of_the_mean_size": 6.1, "mean_absolute_difference_in_changes_between_members_as_percent_of_their_mean_size": 4.2}, "CCSD(T) against ωB97M-V": {"on_each_member's_sign": {"agree": 4, "disagree": 0}, "on_each_pair's_order": {"agree": 6, "disagree": 0}, "mean_difference": 0.0425, "mean_absolute_difference_as_percent_of_the_mean_size": 4.5, "mean_absolute_difference_in_changes_between_members_as_percent_of_their_mean_size": 6.9}}}]}